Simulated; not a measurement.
{"formula": "CdZn3S4", "space_group": "P-43m", "property": "point defect", "of": {"defect": "Li on Cd's site"}, "method": {"name": "HSE06 supercell at one k-point, with the atoms held where r²SCAN left them after a search in PBEsol, and corrected for its size", "program": "VASP 6.6.1, with our DFT code for the band gap and the permittivities, and pydefect 0.10.1 for the correction", "known_error": "Only two deep acceptors' levels were checked, which were 0.06 and 0.13 eV deeper than measured."}, "notes": ["Charges from +1 to −1 were calculated, in a supercell of 48 atoms whose images lie 9.5 Å apart. There, at one mean-value k-point, away from Γ, VASP relaxed ten defect structures with PBEsol, and then, with r²SCAN, the best at each charge that the defect held. A relaxation stops, often at its first step in the second functional, once it is predicted to gain under 4 meV more in the first or 8 meV in the second, and that gain is counted. One that runs out of steps may have up to 50 meV left. The size correction (after Kumagai and Oba) uses a static permittivity of 8.8.", "This Li has no valence electron left to give once the defect's charge is −1, so at +1 the further holes are on the host's atoms. Only the nearest neighbours are listed, so longer bonds may be left out.", "The remaining notes are on the crystal's structure and ground state.", "The gap in r²SCAN is typically 20 to 30% too narrow, by our tests."], "caution": "Some of these results are doubtful; see the notes after them.", "values": {"host_band_gap_eV": 2.94, "stable_charges": [1, -1], "transition_levels": [{"charges": "+1/-1", "above_valence_band_eV": 0.39, "below_conduction_band_eV": 2.55}]}, "structure": {"cell": {"a": 5.511}, "sites": [["Cd", "1a", 0, 0, 0], ["Zn", "3c", 0, 0.5, 0.5], ["S", "4e", 0.2625, 0.2625, 0.2625]], "relaxed_in": "r²SCAN", "starting_structure": "a calculated one from the Materials Project"}, "ground_state": {"method": "r²SCAN", "program": "our DFT code", "energy_above_hull_meV_per_atom": 18, "magnetic_order": "none"}, "notes_on_the_results": {"notes": ["VASP then ran HSE06 on four of the defect's structures and on the perfect cell, with the atoms held. Those are the states that were stable in r²SCAN or might become so, and the hybrid hasn't tested any other charge. The valence-band top is the perfect cell's highest level, moved by r²SCAN's step from its k-point to the true top, and the gap of 2.9 eV is HSE06's by our DFT code.", "As the Fermi level rises through the gap, the defect's charge goes from +1 to −1. (+1/−1) lies 0.39 eV above the valence-band top and 2.55 eV below the conduction-band bottom. It takes more than one electron at once (negative U), and there the charge 0 lies 0.22 eV higher by a hydrogen-like estimate.", "Counting from the valence-band top, the study from r²SCAN's energies, in the same gap, has (+1/−1) at 0.29 eV.", "At a charge of −1, it has 4 S at 2.40 Å, where Cd had 4 S at 2.51 Å. At a charge of +1, it has 4 S at 2.27 to 2.39 Å, where Cd had 4 S at 2.51 Å, and lies 0.4 Å off the site, and 2 S atoms have moved 1.0 to 1.1 Å off their sites, and two S have formed a bond of 2.12 Å.", "HSE06 often makes so wide a gap too narrow, by a few tenths of an eV or, in the widest, by over 2 eV, so levels may lie further from one edge or both than is given, and one just inside the true gap may be missed."]}, "run_times": {"this_property": ["Our DFT code, r²SCAN single point (8 atoms, 54 k-points): 9 s on 4 vCPUs (Intel Xeon).", "Our DFT code, HSE06 single point with band energies (8 atoms, 54 k-points, bands at 1 k-point): 18 s on 16 vCPUs (AMD EPYC).", "Our DFT code, r²SCAN single point with band energies (8 atoms, 108 k-points, bands at 4 k-points): 9 s on 4 vCPUs (AMD EPYC).", "Our DFT code, r²SCAN DFPT Γ-point phonons, permittivity and Born charges with their ground state (8 atoms, 5×5×5 k-mesh, further k-points of its own for the field's response): 16 s on 16 vCPUs (AMD EPYC).", "pydefect, finite-size charge corrections, 15 runs: 2 to 3 s each on 4 vCPUs, summing to 33 s.", "Its runs, timed or not, include those on the perfect crystal, and the semilocal search for the defect's structures."]}}